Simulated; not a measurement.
{"formula": "TmNi4In", "space_group": "F-43m", "property": "surface energy and work function", "of": {"face": "(1 1 1)", "terminations": ["half a plane of In, with Ni at 0.49 Å beneath it as cut", "half a plane of In, with 3 Ni at 1.50 Å beneath it as cut"]}, "method": {"name": "r²SCAN on a slab", "program": "our DFT code", "known_error": "In our r²SCAN tests, work functions were 0.2 eV too low on average and up to 0.7 (37 faces of 16 crystals), and five elements' mean surface energies within 21% of measurement; compounds' are untested."}, "notes": ["The slab has no spin, so any moment that Ni would take up at the face is left out.", "The surface stress is rough: in our test on one face of a metal, it went from 0.8 to 1.9 N/m with the mesh and the thickness.", "The cut leaves half of one plane on each side, and a face that ends in a whole plane can have very different values.", "The cut breaks 28.8 Ni–In (2.87 Å), 14.4 Ni–Ni (2.43 Å), 14.4 Tm–Ni (2.88 Å) and 9.6 Tm–In (3.00 Å) bonds per nm², for the two new faces together.", "The slab's two sides differ, so its energy and stress are their means, and any pair of numbers is in the order of the terminations.", "The slab is bare and stoichiometric. A learned potential (PET-OMat) chose its cut and starting positions, from which r²SCAN relaxed it, with its middle held. A reconstruction may have been missed, and no other thickness was tried.", "The remaining notes are on the crystal's structure and ground state.", "Tm is calculated as trivalent, with its 4f electrons held in the core, so their moment and levels are left out. Its PAW file is pslibrary's, regenerated with an added f projector that was set by agreement with VASP."], "values": {"mean_surface_energy_J_per_m2": 1.85, "work_function_eV": [4.05, 4.31], "mean_tensile_surface_stress_averaged_over_directions_N_per_m": 1.9, "outer_atoms_move_out_from_slab_middle_A": [{"In": -0.03}, {"In": -0.13}]}, "structure": {"cell": {"a": 6.934}, "sites": [["Tm", "4a", 0, 0, 0], ["Ni", "16e", 0.6241, 0.6241, 0.6241], ["In", "4c", 0.25, 0.25, 0.25]], "relaxed_in": "r²SCAN", "starting_structure": "a measured one from the Crystallography Open Database", "slab": {"atoms": 48, "thickness_A": 16.0, "surface_cell": {"a": 4.9, "b": 8.49, "gamma": 90.0}}}, "ground_state": {"method": "r²SCAN", "program": "our DFT code", "energy_above_hull_meV_per_atom": 0, "magnetic_order_without_4f_moments": "none"}, "notes_on_the_results": {"notes": ["Another cut of this face gives 1.82 J/m², as the mean of its two sides."]}, "run_times": {"this_property": ["The learned potential PET-OMat, first guess at the structure, which DFT may not use (6 atoms): 8 s on 4 vCPUs (Intel Xeon).", "The learned potential PET-OMat, screening and relaxations of candidate slabs, 3 runs (at most 112 atoms): from 44 s (1 face) to 2.7 min (7 faces) on 16 vCPUs (AMD EPYC), summing to 4.2 min.", "Our DFT code, r²SCAN relaxation in a fixed cell, 5 runs (cell with vacuum): from 25 s (24 atoms, 64 k-points, 4 steps) to 3.2 min (48 atoms, 40 k-points, 4 steps) on 16 vCPUs, summing to 8.6 min.", "Our DFT code, r²SCAN single point, 7 runs: from 46 s (24 atoms, 144 k-points, cell with vacuum) to 6.2 min (48 atoms, 84 k-points, cell with vacuum) on 16 vCPUs (Intel Xeon), summing to 19 min.", "Our DFT code, r²SCAN single point, 2 runs (6 atoms): 2.4 min (2,448 k-points) and 4.7 min (2,592 k-points) on 4 vCPUs (Intel Xeon).", "Together these used 8.9 vCPU-hours.", "These runs were for 5 cuts of its faces together."]}}